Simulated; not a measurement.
{"formula": "EuAl2", "space_group": "Fd-3m", "property": "orbital make-up of the electronic states", "method": {"name": "r²SCAN, with Löwdin's projections of the states", "program": "our DFT code", "known_error": "In our tests on 61 crystals, our DFT code and VASP agreed within 0.05 eV on a centre and 1 point on a share nine times in ten, but another choice of orbitals often changes a share by 10 to 60% of itself, and typically moves a centre by 0.1 eV, or by 0.3 for an early metal's d and 0.7 for a metal's p."}, "notes": ["Our DFT code projects the states on free atoms' orbitals, made orthogonal by Löwdin's method, and our own script averages over energy, so counts and shares are approximate.", "A shell's centre is the mean energy of the middle 80% of its filled states, over all its element's atoms, and its marks are the means around their 10% and 90% points. Its count includes its share of the bonds, so a formally empty shell has one too.", "Energies are from the Fermi level, and states are counted down to −12 eV, or −17 for Eu 5d and Al 3p. A shell may have gaps between its marks, so its centre is a mean and needn't be a level. Weight in a distant band can pull a mark far out, and the centre too.", "Densities of states are of both spins, and are converged to about 5%, except beside narrow peaks and in dips. Those at the Fermi level are averaged over about 0.1 eV, so beside a steep edge they take in its tail.", "The rest of the states lies in shells that aren't named, such as most elements' outer s, or in no orbital, as between the atoms. Most metals' empty p shells aren't projected on, so their neighbours' counts and shares take in part of that weight.", "The d shell of Eu is wide enough to take in part of the neighbours' states, so its weight in the filled states and at the Fermi level can be too high.", "These states are calculated without spin–orbit coupling, which would split Eu 4f.", "The remaining notes are on the crystal's structure and ground state.", "r²SCAN puts Eu's filled 4f levels too high, which narrows the gap of a compound of divalent Eu or closes it, and its volume can be 5% too small.", "r²SCAN can choose the wrong magnetic order in a metal."], "caution": "The crystal's structure or ground state is in some doubt; see the notes after the results.", "values": {"filled_shells": {"Eu 5d": {"electrons_per_atom": 1.9, "centre_eV": -2.25, "lower_mark_eV": -6.1, "upper_mark_eV": -0.3}, "Eu 4f": {"electrons_per_atom": 6.8, "centre_eV": -0.42, "lower_mark_eV": -0.6, "upper_mark_eV": -0.3}, "Al 3p": {"electrons_per_atom": 2.0, "centre_eV": -2.76, "lower_mark_eV": -6.7, "upper_mark_eV": -0.6}}, "states_at_the_fermi_level_per_eV_per_atom": 0.75, "mean_states_per_eV_per_atom_in_ranges_from_the_fermi_level": {"−1.5 to 0 eV": 1.98, "−0.3 to 0 eV": 1.64, "0 to 0.3 eV": 0.53, "0 to 1.5 eV": 0.43}, "shares_at_the_fermi_level_percent": {"Eu 4f": 37, "Al 3p": 29, "Eu 5d": 27, "the rest": 8}, "states_at_the_fermi_level_per_eV_per_atom_of_its_element": {"Eu 5d": 0.6, "Eu 4f": 0.83, "Al 3p": 0.32}}, "structure": {"origin_choice": 2, "cell": {"a": 8.042}, "sites": [["Eu", "8a", 0.125, 0.125, 0.125], ["Al", "16d", 0.5, 0.5, 0.5]], "relaxed_in": "r²SCAN", "starting_structure": "a calculated one from the Materials Project"}, "ground_state": {"method": "r²SCAN", "program": "our DFT code", "energy_above_hull_meV_per_atom": 0, "magnetic_order": "antiferromagnetic"}, "notes_on_the_results": {"notes": ["Within 1.5 eV of the Fermi level the density of states, per eV and atom and averaged over about 0.1 eV, is highest (7.31) at −0.40 eV. It stays above half of that from −0.58 to −0.28 eV. Within 1.5 eV of the Fermi level it is lowest (0.20) at +1.00 eV.", "The remaining notes are on the crystal's structure and ground state.", "Learned potentials relaxed some other structures of this formula and put them higher, and DFT didn't calculate them, so one may still be lower."]}, "run_times": {"this_property": ["Our DFT code, r²SCAN single point with density of states (12 atoms, 180 k-points, 1,152-point k-mesh for the density of states, spin-polarised): 56 s on 16 vCPUs (AMD EPYC)."]}}